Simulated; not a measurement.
{"formula": "Sr4MgZn2", "space_group": "R-3m", "property": "electric field gradients and quadrupole couplings", "method": {"name": "r²SCAN", "program": "dft", "known_error": "In our tests on 74 crystals, 83 quadrupole couplings of various elements lay typically 10% from the measured ones, and within 25% four times in five, though small ones can be far off."}, "notes": ["The gradients are for atoms at rest. Vzz is the tensor's principal value of largest size. A coupling is the size of eQVzz/h, for the isotope's tabulated quadrupole moment Q (Stone, IAEA, INDC(NDS)-0833, 2021). A site's number counts its element's sites in the structure's order."], "caution": "Some of these results are doubtful; see the notes after them.", "structure": {"cell": {"a": 5.652, "c": 27.002}, "sites": [["Sr", "6c", 0, 0, 0.1283], ["Sr", "6c", 0, 0, 0.3802], ["Mg", "3a", 0, 0, 0], ["Zn", "6c", 0, 0, 0.2552]], "relaxed_in": "r²SCAN", "starting_structure": "a calculated one from the Alexandria database"}, "values": {"sites": {"Sr1": {"Vzz_1e21_V_per_m2": -3.31, "asymmetry": 0.0, "isotope": "87Sr", "quadrupole_coupling_size_MHz": 24.4, "highest_NQR_line_MHz": 4.07}, "Sr2": {"Vzz_1e21_V_per_m2": 3.32, "asymmetry": 0.0, "isotope": "87Sr", "quadrupole_coupling_size_MHz": 24.5, "highest_NQR_line_MHz": 4.09}, "Mg": {"Vzz_1e21_V_per_m2": 0.12, "asymmetry": 0.0, "isotope": "25Mg", "quadrupole_coupling_size_MHz": 0.557, "highest_NQR_line_MHz": 0.167}, "Zn": {"Vzz_1e21_V_per_m2": 0.79, "asymmetry": 0.0, "Vzz_axis": "along c (towards a neighbouring Sr)", "isotope": "67Zn", "quadrupole_coupling_size_MHz": 2.33, "highest_NQR_line_MHz": 0.699}}}, "ground_state": {"method": "r²SCAN", "program": "dft", "energy_above_hull_meV_per_atom": 83, "magnetic_order": "none"}, "notes_on_the_results": {"notes": ["At Sr1, Sr2 and Mg, a coarser mesh of k-points may change the gradient by up to a quarter, or by 0.04 × 10²¹ V/m² where it is small."]}, "run_times": {"this_property": ["r²SCAN single point with electric field gradients (7 atoms, 1,728 k-points): 12 s on 16 vCPUs (AMD EPYC).", "r²SCAN single point with electric field gradients (7 atoms, 864 k-points): 15 s on 4 vCPUs (AMD EPYC).", "Together these used 4.2 vCPU-minutes."]}}